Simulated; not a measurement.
{"property": "XPS core-level shifts at a defect", "host": "bixbyite In₂O₃", "formula": "In2O3", "space_group": "Ia-3", "defect": "a vacancy of O next to a vacancy of O", "symbol": "v_O–v_O(+2)", "charge": 2, "series": ["Core-level shifts of the host's atoms around native defects in bixbyite In₂O₃"], "method": "Every value is calculated by DFT, and not measured, in the plane-wave PAW program VASP 6.6.1. The cell has 160 sites, on a lattice from r²SCAN in our DFT code, with one mean-value k-point, a cutoff of 410 eV and the PAW files In_d and O. The start is the lowest state of this charge in an earlier search of many sites, shapes and spins, in r²SCAN and HSE06. Its relaxation is in the meta-GGA r²SCAN, as a closed shell. That state's bonds, charges and core levels are used to choose at most three atoms, within 5.5 Å of the defect. On that structure, r²SCAN, the screened hybrid HSE06 and the GGA PBEsol give each one's binding energy as the difference of two total energies (ΔSCF), without and with a whole core hole. Its electron leaves the cell, the valence electrons relax, and the atoms and the other core electrons are held. The hole has no spin, and there is no spin–orbit coupling. Such an energy holds a constant of the PAW file, so only its shift is given, from a reference in the same supercell. Our own code aligns each cell with the perfect one by its far atoms' core levels, and takes out the potential of a charged defect's images, as Kumagai and Oba's point charges (Phys. Rev. B 89, 195205) in the crystal's calculated static permittivity. Bader charges are from critic2, with the smooth valence density summed in the whole density's basins, so they can differ from all-electron ones. The warm-ups start from neutral atoms' density, which in a charged cell draws a harmless warning from VASP's mixer (BRMIX).", "definitions": "A positive shift is to a higher binding energy. It's that between two peaks of one sample, with one Fermi level, in the limit of few defects. A defect that moves the Fermi level also moves all the peaks together, which isn't counted. A charged defect's own potential is counted, with no screening by free carriers or by a nearby defect of the other sign. The initial-state part is from the Kohn–Sham core level in the ground state, and the screening part is the rest, which is negative where the electrons screen the hole better than at the reference. The final state is the one that an SCF with a closed shell reached, and there are no satellites, widths or intensities. Few atoms lie beside a dilute defect, so a shift doesn't show that its peak could be seen. A small v is a vacancy.", "lab_check": "This method missed its lab check, whose mark was a mean miss of 25%. On 36 shifts of a host's atom with one or two known bonds changed, r²SCAN's mean miss was 0.63 eV, or 56% of the measured shifts' mean size (59% in HSE06 and 52% in PBEsol). Of the 34 that were measured at 0.3 eV or more, it gave 33 the right sign and 1 almost no shift, but it gave the smaller shift of Si–H in silicon the wrong sign. All are lines of O, C, Si, Ge or As, so no metal's line was checked, and none was measured at a lone defect in a bulk crystal. They are of the same bond at a surface, at an interface or in a film, where its strain, screening and charge differ. Our shift was too large in 13 of the 14 where our defect was charged (mostly O–H), and too small in 15 of the 22 where it was neutral. On 6 shifts between two forms of a guest, mostly in heavily doped or implanted samples, r²SCAN's mean miss was 2.55 eV (89%), with every sign right. Most of that miss is from two shifts in SiO₂ between forms of opposite charge, which it made about 2.5 times too large.", "known_error": "In our tests in r²SCAN, a cell about twice as large moved 35 shifts at 16 charged defects by a mean 0.02 eV (1.5% of their mean size) and at most 0.08, and 12 shifts at 6 neutral ones by a mean 0.04 eV (6%) and at most 0.15, at a deep defect in silicon. A cutoff of 600 eV with harder PAW files for the light elements moved 20 shifts by a mean 0.01 eV (0.7%). Like atoms' core levels in the perfect cells differ by up to 0.04 eV, and mostly by under 0.01, so a shift of under 0.1 eV means little. Searching 61 defects again, with three times the random moves, found a lower state at 7 of their 183 stable charges (4%).", "notes": ["Any electrons in the empty site are counted in its neighbours' Bader charges, and can be shared out unevenly among like atoms, so only their sum is reliable."], "lines": [{"line": "In 3d", "atom": "In1", "which": "the In whose bonds the defect changes most, or one of several such, which is on or near a site of its own, 2.0 Å from the nearest part of the defect", "neighbours_in_r²SCAN": "4 O at 2.22 to 2.29 Å", "Bader_charge_in_r²SCAN_e": 0.94, "against": "the line of In on the same kind of site in the perfect crystal", "note": "With the hole the far atoms feel only part of the charge that they do of a hole in the perfect crystal (72% in PBEsol). So some charge may have fallen towards that hole, or another final state may lie close by, and this shift is less sure.", "shift_eV": {"r²SCAN": 0.36, "HSE06": 0.34, "PBEsol": 0.43}, "shift_from_the_mean_line_of_all_its_sites_eV": {"r²SCAN": 0.38, "HSE06": 0.35, "PBEsol": 0.44}, "agreement_between_methods": "The three methods agree on the sign. They span 0.09 eV, or 24% of their mean size.", "parts_in_r²SCAN_eV": {"initial_state": 1.04, "screening": -0.68}, "alignment_and_images_included_in_r²SCAN_eV": 0.52, "reference_sites_in_r²SCAN": [{"share": 0.25, "neighbours": "6 O at 2.18 Å", "Bader_charge_e": 1.94, "shift_from_the_mean_eV": -0.04}, {"is_this_atom's": true, "share": 0.75, "neighbours": "6 O at 2.13 to 2.23 Å", "Bader_charge_e": 1.93, "shift_from_the_mean_eV": 0.01}]}, {"line": "O 1s", "atom": "O12", "which": "of the O at and around the defect, the one with the largest initial-state shift, which is on or near a site of its own, 2.7 Å from the nearest part of the defect", "neighbours_in_r²SCAN": "4 In at 2.14 to 2.24 Å", "Bader_charge_in_r²SCAN_e": -1.27, "against": "the line of O in the perfect crystal", "shift_eV": {"r²SCAN": 0.93, "HSE06": 0.94, "PBEsol": 0.92}, "agreement_between_methods": "The three methods agree on the sign. They span 0.02 eV, or 2% of their mean size.", "parts_in_r²SCAN_eV": {"initial_state": 1.11, "screening": -0.18}, "alignment_and_images_included_in_r²SCAN_eV": 0.49, "reference_sites_in_r²SCAN": [{"neighbours": "4 In at 2.13 to 2.23 Å", "Bader_charge_e": -1.29}]}], "structure_in_r²SCAN": {"shape": "A 4-fold site of O is empty. A 4-fold site of O is empty. The two empty sites are 2.96 Å apart.", "largest_force_eV_per_Å": 0.04, "triplet_above_the_closed_shell_at_this_structure_and_k_point_eV": 1.52, "nearest_and_most_shifted_atoms": {"columns": "atom, x, y and z (Å from the defect's middle), Bader charge (e), and initial-state shift (eV; In 3d and O 1s) from its own site in the perfect crystal, or for one of the defect's own atoms from its reference", "rows": ["In1 0.000 0.001 -1.351 +0.94 +1.04", "In2 0.060 -2.626 1.410 +1.83 +1.08", "In3 -0.060 2.627 1.410 +1.83 +1.08", "In4 2.261 2.622 -1.253 +1.85 +0.85", "In5 -2.261 -2.622 -1.253 +1.86 +0.85", "In6 2.665 0.246 1.449 +1.84 +0.98", "In7 -2.665 -0.246 1.449 +1.84 +0.98", "O8 -1.412 -1.188 -2.587 -1.27 +0.87", "O9 1.411 1.188 -2.589 -1.27 +0.86", "O10 -3.582 -1.513 -0.046 -1.27 +1.01", "O11 3.583 1.514 -0.047 -1.27 +1.01", "O12 1.348 1.537 2.604 -1.27 +1.11", "O13 -1.348 -1.536 2.606 -1.27 +1.10", "O14 1.411 3.770 0.357 -1.27 +0.96", "O15 -1.409 -3.770 0.356 -1.27 +0.96", "O16 1.338 -1.589 -2.309 -1.27 +0.46"]}, "primitive_cell_Å": ["5.0785 5.0785 5.0785", "5.0785 -5.0785 -5.0785", "-5.0785 5.0785 -5.0785"], "supercell_matrix": [[-1, 1, 0], [-1, -1, -2], [-1, -2, -1]], "nearest_image_Å": 14.4}, "run_times": ["r²SCAN relaxation in VASP, with core levels and a triplet's single point (158 atoms): 2,101 s on 16 vCPUs (AMD EPYC).", "r²SCAN relaxation of the perfect cell in VASP, with core levels and Bader charges (160 atoms): 545 s on 16 vCPUs (AMD EPYC).", "r²SCAN single point in VASP, and its Bader charges in critic2, 2 runs (158 to 160 atoms): 350 to 965 s each on 16 vCPUs (AMD EPYC, Intel Xeon).", "r²SCAN single points without a core hole and with each, in VASP, from a semilocal warm-up, 3 runs (158 to 160 atoms): 1,473 to 2,514 s each on 16 vCPUs (AMD EPYC, Intel Xeon).", "HSE06 single point without a core hole, in VASP, from a semilocal warm-up, 2 runs (158 to 160 atoms): 1,614 to 2,228 s each on 16 vCPUs (AMD EPYC, Intel Xeon).", "HSE06 single point with a core hole, in VASP, from a semilocal warm-up, 5 runs (158 to 160 atoms): 1,408 to 2,764 s each on 16 vCPUs (AMD EPYC, Intel Xeon).", "PBEsol single points without a core hole and with each, in VASP, from a semilocal warm-up, 3 runs (158 to 160 atoms): 446 to 1,126 s each on 16 vCPUs (AMD EPYC).", "PBEsol single point without a core hole, in VASP, from a semilocal warm-up (160 atoms): 215 s on 16 vCPUs (AMD EPYC)."]}